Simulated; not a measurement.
{"formula": "Ag8Zn4Bi", "space_group": "I4/mmm", "property": "optical response and colour of a metal", "method": {"name": "r²SCAN", "program": "dft", "known_error": "In our tests on 21 metals, its reflectance near 633 nm missed the measured one by 4 percentage points in the median, but by 19 to 28 in copper, TiN and AuAl₂, and in an earlier test by 38 in VN."}, "notes": ["The spectrum is that of independent particles, without local fields or spin–orbit coupling. The free electrons' damping isn't calculated, but taken as 0.1 eV. The transitions between bands are smeared by 0.1 eV, and their lifetimes, which would smooth peaks and dips, are left out.", "A reflectance is a flat surface's at normal incidence, and the colour is that of its mirror reflection in daylight. They and ε are means over polarisations. The film is free-standing and has that mean ε, and the sunlight is AM1.5G. The sphere is far smaller than the wavelength, and a value for a range is a mean over photon energy. The dip is the lowest clear local minimum from 390 to 750 nm, and its place is only rough.", "r²SCAN puts the filled d bands of Ag too high, so any transitions from them begin too low, in a true metal by some tenths of an eV.", "The lowest plasmon is taken as the first energy at which ε₁ rises through zero with an ε₂ under 2, or under 5 if that zero is sharp. The strongest peak of energy loss can lie far higher. Over 8 eV ε₁ often grazes zero, so the plasmon can be many eV wide, and another zero could have counted. Its energy hasn't been tested against measurement."], "structure": {"cell": {"a": 9.331, "c": 5.212}, "sites": [["Ag", "8i", 0.3508, 0, 0], ["Ag", "8j", 0.2805, 0.5, 0], ["Zn", "8f", 0.25, 0.25, 0.25], ["Bi", "2a", 0, 0, 0]], "relaxed_in": "r²SCAN", "starting_structure": "a calculated one from the Alexandria database"}, "values": {"unscreened_plasma_energy_of_free_electrons_eV": 4.99, "least_unscreened_plasma_energy_over_polarisations_eV": 4.94, "polarisation_of_plasmon_and_onset": "none, as they are those of the mean ε", "lowest_plasmon_eV": 9.17, "interband_onset_eV": null, "reflectance_percent": {"450 nm": 69, "550 nm": 66, "633 nm": 65, "650 nm": 63}, "permittivity_at_633_nm": {"ε1": -7.9, "ε2": 29}, "dip_in_reflectance": {"wavelength_nm": 690, "reflectance_percent": 62}, "interband_ε2": {"0.5 eV": 104, "0.75 eV": 64, "1 eV": 40, "1.25 eV": 26, "1.5 eV": 23, "2 eV": 28, "3 eV": 11, "5 eV": 3.3}, "plasmonic_quality_−ε1/ε2_at_633_nm": 0.27, "colour_CIELAB": {"L*": 85, "a*": 1, "b*": -2, "C*": 2}, "sunlight_absorbed_by_an_opaque_piece_percent": 31, "daylight_through_a_10_nm_film_percent": 17, "width_of_hyperbolic_range_eV": 0.0, "absorption_of_a_small_sphere_in_water_um2_per_um3": {"400 to 700 nm": 12, "700 to 1350 nm": 4.5}, "mean_interband_ε2_from_800_to_2500_nm": 47}, "ground_state": {"method": "r²SCAN", "program": "dft", "energy_above_hull_meV_per_atom": 29, "magnetic_order": "none"}, "notes_on_the_results": {"notes": ["The free electrons' plasma energy is 4.99 eV (4.9 across c and 5.1 along c). With the transitions between bands, the lowest plasmon lies at 9.17 eV, where the mean ε₁ rises through zero and ε₂, with the free electrons' part, is 1.7.", "The mean ε₂ of the transitions between bands is already over 1 at 0.3 eV, the lowest energy that is looked at, so no onset is given. A clear window, in which it stays under 1 just above the plasmon, is looked for only where the plasmon lies under 5 eV.", "At 633 nm, depending on the polarisation, it reflects 63% across c and 67% along c, a contrast of 4 points.", "The absorption of a small sphere of it in water has no strong, clear peak between 0.5 and 5 eV, but rises to 163 μm² per μm³ by 5 eV. The sphere's plasmon needs ε₁ near −3.5 and a small ε₂."]}, "run_times": {"this_property": ["r²SCAN single point with independent-particle optics (13 atoms, 320 k-points, 80-point k-mesh for the optics, 176 bands, k·p interpolation between the k-points): 1.8 min on 4 vCPUs (AMD EPYC)."]}}